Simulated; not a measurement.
{"formula": "Al8SbAs7", "space_group": "F-43m", "property": "point defect", "of": {"defect": "C on As's site", "site": ["As", "24g", 0.5004, 0.25, 0.25]}, "method": {"name": "r²SCAN supercell at one k-point, searched from several starting structures in PBEsol, corrected for its size, and set against HSE06's band edges, with the energies of the states that are stable or nearly so from a larger supercell of 128 atoms", "program": "VASP 6.6.1, with our DFT code for the band edges and the permittivity, and pydefect 0.10.1 for the correction", "known_error": "Twenty-four acceptors' levels were 0.26 eV from measured ones on average, and mostly too deep; formation energies were 0.5 eV off for Schottky and Frenkel pairs, nearly all in halides, and a like calculation of neutral oxygen vacancies was 0.8 eV off; those tests had no larger supercell, with which 21 acceptors' error fell from 0.22 to 0.16 eV."}, "notes": ["Only the nearest neighbours are listed, so longer bonds may be left out. An element's sites are numbered in the order in which the structure lists them.", "The remaining notes are on the crystal's structure and ground state.", "The gap in r²SCAN is typically 20 to 30% too narrow, by our tests.", "With spin–orbit coupling a gap in r²SCAN is usually too narrow, so it needn't be nearer the real one than the gap without."], "caution": "Some of these results are doubtful; see the notes after them.", "structure": {"cell": {"a": 11.485}, "sites": [["Al", "16e", 0.13, 0.13, 0.13], ["Al", "16e", 0.6246, 0.6246, 0.6246], ["Sb", "4a", 0, 0, 0], ["As", "4b", 0.5, 0.5, 0.5], ["As", "24g", 0.5004, 0.25, 0.25]], "relaxed_in": "r²SCAN", "starting_structure": "an ordered model of a disordered alloy, made by putting other elements into a structure from the Materials Project or the Crystallography Open Database and relaxing it with the learned potential PET-OMat"}, "values": {"host_band_gap_eV": 1.65, "stable_charges": [0, -1], "transition_levels": [{"charges": "0/-1", "above_valence_band_eV": 0.08, "below_conduction_band_eV": 1.57, "kind": "shallow acceptor"}], "formation_energy_with_fermi_level_at_valence_band_top_eV": {"0": 1.99, "-1": 2.06}, "formation_energy_with_fermi_level_in_mid_gap_eV": 1.24, "growth_for_these_energies": {"favours_the_defect": "most", "chemical_potentials_from_elements_at_0_K_eV": {"C": 0.0, "As": -0.87}, "in_equilibrium_with": ["the phases into which the crystal would decompose, in its place", "elemental C", "solid AlSb from the Materials Project", "solid Al₄C₃ from the Materials Project"]}}, "ground_state": {"method": "r²SCAN", "program": "our DFT code", "energy_above_hull_meV_per_atom": 20, "magnetic_order": "none"}, "notes_on_the_results": {"notes": ["Charges from +1 to −1 were calculated, in a supercell of 64 atoms whose images lie 11.5 Å apart. There, at one mean-value k-point, away from Γ, VASP relaxed 21 defect structures with PBEsol, and then, with r²SCAN, the best at each charge that the defect held. A relaxation stops, often at its first step in the second functional, once it is predicted to gain under 4 meV more in the first or 8 meV in the second, and that gain is counted. One that runs out of steps may have up to 50 meV left. The size correction (after Kumagai and Oba) uses a static permittivity of 10.5. Each of two sites of As had its own search through the charges. The numbers here are for the site As2, on which the defect costs least in r²SCAN, to within 0.05 eV, at a charge of −1.", "Aligned by the mean electrostatic potential, HSE06's valence-band top lies 0.23 eV below r²SCAN's, and its conduction-band bottom 0.05 eV above r²SCAN's, whose gap is 1.37 eV with the supercell's settings. These values leave out spin–orbit coupling, which narrows the ground state's gap by 0.12 eV. Unless it is said below, a deep level stays put while those edges move, so its depth changes by that edge's shift.", "With r²SCAN, VASP also relaxed the states that are stable or nearly so in a larger supercell, of 128 atoms whose images lie 16.2 Å apart, and corrected them likewise. That changed their energies by −0.08 eV at −1. The results include those changes, while the structures and any other state's energy are the first cell's. Counting from the valence-band top, the first cell alone gave (0/−1) shallow, about 0.079 eV from the valence-band top by a hydrogen-like model.", "The level (0/−1) is shallow: no deeper state of its hole was found by a search that began in PBEsol, and a hydrogen-like model with a calculated band mass of 0.64 free-electron masses binds it by roughly 0.079 eV.", "At a charge of −1, it has 4 Al at 2.03 Å, where As had 4 Al at 2.46 to 2.49 Å.", "These energies put the crystal 20 meV per atom above its competing phases of other formulas, which is within the functional's error, so it is taken as level with them, which narrows the chemical potentials' range or fixes them.", "The levels on the other site are only for information, and are from r²SCAN's energies in the first supercell, counted from HSE06's valence-band top. On As1 it costs 0.11 eV more in mid-gap, and has (0/−1) shallow, about 0.079 eV from the valence-band top by a hydrogen-like model.", "With the Fermi level at the valence-band top, the formation energy is 3.82 eV at a charge of +1. By these runs that charge is never stable, and in a larger cell the defect may not keep it."]}, "run_times": {"this_property": ["Our DFT code, r²SCAN single point (16 atoms, 3×3×3 k-mesh): 7 s on 4 vCPUs (AMD EPYC).", "Our DFT code, HSE06 single point (16 atoms, 4×4×4 k-mesh): 30 s on 16 vCPUs (AMD EPYC).", "Our DFT code, r²SCAN single point with band energies (16 atoms, 4×4×4 k-mesh, bands at 4 k-points): 11 s on 4 vCPUs (AMD EPYC).", "Our DFT code, r²SCAN DFPT Γ-point phonons, permittivity and Born charges with their ground state (16 atoms, 4×4×4 k-mesh, 4×4×4 k-mesh for the density and further k-points of its own for the field's response): 36 s on 16 vCPUs (AMD EPYC).", "pydefect, finite-size charge corrections, 19 runs: 2 to 3 s each on 4 vCPUs (Intel Xeon), summing to 40 s.", "Its runs, timed or not, include those on the perfect crystal, and any on an element, but not those behind its hull of competing phases."]}}